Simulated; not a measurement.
{"formula": "NpBrCl4", "space_group": "P-1", "property": "magnetic ground state among collinear orders", "method": {"name": "r²SCAN+rVV10", "program": "dft", "known_error": "On compounds of Ce, Yb and the actinides in our tests, it told rightly whether a magnet has a net moment or is an antiferromagnet in 29 of 41, and gave moments to 30 of 43 that have no magnetic order."}, "notes": ["The moments are spins alone, and a site's is that within a sphere whose radius is about 0.4 of its atom's shortest bond.", "A label such as Cl1 counts that element's sites, in the structure's order.", "The values with spin–orbit coupling rest on a further run, with no atom moved and the spins started along c. All the others leave it out. A small change in an actinide's spin doesn't show that the coupling matters little.", "A partly filled 5f shell has several states in r²SCAN, and a calculation can end in one that is up to 0.1 eV per atom above the lowest, with another gap and another ranking of the magnetic orders.", "The moments on neptunium are the spins alone, without the orbital moment, which opposes the spin and is usually as large or larger. The real moments on neptunium, and their order, may be quite different, or they may vanish.", "r²SCAN puts the filled 5f levels of neptunium too high and the empty ones too low, so the real gap may be much wider than r²SCAN's, as it was by 1.5 to 2 eV in our tests of three dioxides.", "With spin–orbit coupling a gap in r²SCAN+rVV10 is usually too narrow, so it needn't be nearer the real one than the gap without."], "caution": "Some of these results are doubtful; see the notes after them.", "values": {"magnetic_order": "ferromagnetic", "kind_of_order_is_decided_in_this_method": false, "net_moment_μB_per_formula_unit": 2.0, "magnetisation_T": 0.13, "site_moments_μB": {"Np": 2.17, "Br": -0.08, "Cl1": -0.1, "Cl2": -0.04, "Cl3": -0.11, "Cl4": -0.04}, "with_spin_orbit": {"sizes_of_spin_moments_μB": {"Np": 1.99}, "net_spin_moment_μB_per_formula_unit": 1.89}, "without_it_on_the_same_k_points": {"sizes_of_spin_moments_μB": {"Np": 2.17}, "net_spin_moment_μB_per_formula_unit": 2.0}, "list_of_orders": [{"order": "spins opposed in none of the Np–Np pairs at 4.12 Å, none at 6.27 Å and half at 7.00 Å", "energy_meV_per_magnetic_atom": -0.1}, {"order": "parallel spins", "energy_meV_per_magnetic_atom": 0}, {"order": "spins opposed in none of the Np–Np pairs at 4.12 Å, 1/3 at 6.27 Å and all at 7.00 Å", "energy_meV_per_magnetic_atom": 0.4}, {"order": "spins opposed in none of the Np–Np pairs at 4.12 Å, 1/3 at 6.27 Å and none at 7.00 Å", "energy_meV_per_magnetic_atom": 0.5}, {"order": "spins opposed in all of the Np–Np pairs at 4.12 Å, none at 6.27 Å and 1/3 at 7.00 Å", "energy_meV_per_magnetic_atom": 11.3}]}, "structure": {"cell": {"a": 6.262, "b": 7, "c": 9.78, "alpha": 107.85, "beta": 91.36, "gamma": 115.43}, "sites": [["Np", "2i", 0.1123, 0.2204, 0.2128], ["Br", "2i", 0.0869, 0.8127, 0.5579], ["Cl", "2i", 0.111, 0.5925, 0.8475], ["Cl", "2i", 0.2558, 0.183, 0.9542], ["Cl", "2i", 0.3185, 0.0107, 0.2572], ["Cl", "2i", 0.4693, 0.5897, 0.3307]], "relaxed_in": "r²SCAN+rVV10", "starting_structure": "a guess, made by putting other elements into another crystal's structure, and relaxing or resizing it with learned potentials"}, "ground_state": {"method": "r²SCAN+rVV10", "program": "dft", "energy_above_hull_meV_per_atom": 105}, "notes_on_the_results": {"notes": ["By their coarse meshes of k-points, the list's energies can be several meV off.", "The magnetic order is undecided, since the lowest states are too close to rank with confidence. One of them has opposed spins and no net moment, and the values are for another.", "This is the lowest state found from 23 collinear starts. The list's distances and energies, per Np, are from rougher runs with fewer k-points, on the structure relaxed from parallel spins. With the full k-points, and relaxed only where that promised a gain, the best other state lies 0.1 meV per Np higher. In the rougher runs, an opposed order at +1.2 meV per Np has a gap in r²SCAN+rVV10 that is 0.08 eV wider than parallel spins'. The list leaves out further states, from +0.9 up."]}}